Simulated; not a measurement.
{"formula": "Sc4SnSe3", "space_group": "I4/mmm", "property": "band gap", "method": {"name": "HSE06, without phonons or spin–orbit coupling, but for the values that name the coupling", "program": "dft", "known_error": "In our tests HSE06 closed several narrow gaps, of up to 0.3 eV, and an optical one of 0.75 eV. A zero can also be false where the real crystal has a lower symmetry."}, "notes": ["The calculation keeps the crystal's symmetry, so it could miss a gap that needs orbitals or charges to order, or atoms to pair."], "structure": {"cell": {"a": 5.584, "c": 11.158}, "sites": [["Sc", "4c", 0, 0.5, 0], ["Sc", "4e", 0, 0, 0.2528], ["Sn", "2a", 0, 0, 0], ["Se", "2b", 0, 0, 0.5], ["Se", "4d", 0, 0.5, 0.25]], "relaxed_in": "r²SCAN", "starting_structure": "a calculated one from the Alexandria database"}, "values": {"band_gap_eV": 0.0, "band_gap_with_spin_orbit_eV": 0.0}, "ground_state": {"method": "r²SCAN", "program": "dft", "energy_above_hull_meV_per_atom": 50, "band_gap_eV": 0.0, "band_gap_with_spin_orbit_eV": 0.0, "magnetic_order": "none"}, "notes_on_the_results": {"notes": ["When HSE06 is made self-consistent with spin–orbit coupling, there is still no gap."]}, "run_times": {"this_property": ["HSE06 single point with band energies (8 atoms, 5×5×5 k-mesh, bands at 7 k-points): 27 s on 16 vCPUs (AMD EPYC).", "r²SCAN+SOC single point with band energies (8 atoms, 147 k-points, with a search for the band edges over many further k-points): 26 s on 16 vCPUs (AMD EPYC).", "HSE06+SOC single point with band energies (8 atoms, 5×5×5 k-mesh, bands at 3 k-points): 2.6 min on 32 vCPUs (AMD EPYC).", "Together these used 96 vCPU-minutes."]}}